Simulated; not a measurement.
{"formula": "BaYMn2S5", "space_group": "P4/mmm", "property": "magnetocrystalline anisotropy and orbital moments", "method": {"name": "r²SCAN with spin–orbit coupling, in the projected form, by second variation, summed by tetrahedra", "program": "dft", "known_error": "On 20 ferromagnetic metals in our tests, given their measured structures and orders, it had the measured easy direction for 16 and the anisotropy constant within a factor of two for 10, but another order can reverse its sign. r²SCAN has no unique form for spins that can tilt. On 60 random magnets with small cells, in the DFT code but with smearing, older PAW data and coarser k-meshes, the spin–orbit part in its multicollinear form, which we trust less, differed from the projected form's by a median of 21%, and had the other sign for 6. In the projected form, second variation came within 10% of self-consistent runs for 56 of the 58 of those that had both."}, "notes": ["In the calculated order, spins are opposed in all of the Mn–Mn pairs at 4.38 Å and in none at 4.68 Å. The real crystal's pattern can be another.", "The anisotropy is for 0 K, and includes the dipolar energy. We haven't tested the orbital moments against measurements.", "The remaining notes are on the crystal's structure and ground state.", "Without a U, r²SCAN can turn an insulating sulfide or selenide with moments into a metal, as r²SCAN did GaV₄S₈ in our tests, though most such metals had no gap in HSE06 either.", "r²SCAN can give a metal moments that are too large, or that the real one lacks, and can choose the wrong order."], "values": {"anisotropy_constant_MJ_per_m3": 0.0079, "anisotropy_energy_meV_per_magnetic_atom": 0.0049, "easy_axis": "c", "direction_is_clear_of_the_k_point_error": true, "orbital_moments_μB": {"spins along c": {"Mn": 0.0}, "spins along a": {"Mn": 0.007}}}, "structure": {"cell": {"a": 4.685, "c": 9.084}, "sites": [["Ba", "1a", 0, 0, 0], ["Y", "1b", 0, 0, 0.5], ["Mn", "2h", 0.5, 0.5, 0.2587], ["S", "1c", 0.5, 0.5, 0], ["S", "4i", 0, 0.5, 0.314]], "relaxed_in": "r²SCAN", "starting_structure": "a calculated one from the Open Quantum Materials Database"}, "ground_state": {"method": "r²SCAN", "program": "dft", "energy_above_hull_meV_per_atom": 69, "magnetic_order": "antiferromagnetic"}, "notes_on_the_results": {"notes": ["Spin–orbit coupling is added to the collinear state by second variation. In r²SCAN the spin moments within atomic spheres are Mn ±3.84 μB.", "The easy axis is c. Spins at right angles to it, along a, cost 0.0049 meV per magnetic atom more, so K = 0.0079 MJ/m³, to within about 0.0031 from the k-points and how they are summed.", "In meV per magnetic atom, the energy along a less that along c is made of +0.076 from spin–orbit coupling in second variation with smearing, +0.000 from removing the smearing and −0.071 from the dipolar fields between the atoms (without a sample's shape). Half the change in each element's spin–orbit energy is Ba +0.000, Y −0.001, Mn +0.101, S −0.024. That splits what two elements cause together equally between them, and would add up to the first part if second order were exact.", "Orbital moments are means over a site's atoms, projected on orthogonalised (Löwdin) atomic orbitals, in second variation, and positive where parallel to the atom's spin.", "The dipolar part is summed over the spin density of the run without spin–orbit coupling. It leaves out each atom's field on itself, taking an atom to be all the points that lie nearest to it. With touching spheres as the atoms, it would be −0.065 meV per magnetic atom, in place of −0.071.", "In its projected form, r²SCAN sees the spin density only along the direction that is being tested, so a tilt of the spins away from that direction has no exchange field.", "The finest k-mesh has 5,832 points. The directions' energies are summed on it by tetrahedra, which have no smearing but converge more slowly with the k-mesh. The density, the spin and orbital moments and the elements' shares have a Gaussian smearing of 0.1 eV. The PAW data and the cutoff, of 528 eV, are the defaults of the DFT code."]}, "run_times": {"this_property": ["r²SCAN single point (9 atoms, 216 k-points, spin-polarised): 18 s on 4 vCPUs (Intel Xeon).", "NumPy and SciPy, dipolar sum over the spin density: 5 s on 4 vCPUs (Intel Xeon).", "r²SCAN single point with force-theorem magnetic anisotropy, continued from the converged state, 2 runs (9 atoms, 216 k-points, spin-polarised): 2.2 min (1,728-point k-mesh for the non-self-consistent bands) and 5.2 min (5,832-point k-mesh for the non-self-consistent bands) on 4 vCPUs (Intel Xeon).", "Together these used 31 vCPU-minutes."]}}